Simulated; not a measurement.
{"formula": "Sc2O3", "space_group": "Ia-3", "property": "vacancy", "of": {"defect": "O vacancy", "charge": 0}, "method": {"name": "r²SCAN supercell, relaxed in a fixed cell", "program": "our DFT code", "known_error": "In 25 pure metals the vacancy's energy was 0.3 eV from the measured one on average and up to 1.1 eV off, and O's in twelve oxides 0.8 eV and up to 1.9; no alloy or metallic compound was checked, and of magnetic compounds only two oxides, whose O vacancies were 0.3 and 0.9 eV too high."}, "notes": ["It is in a supercell of 80 atoms that repeats every 9.8 Å.", "In the compound the chemical potential of O is at most its element's, and wherever it is lower, the vacancy costs less by as much.", "Only the neutral defect was calculated, though in a crystal with a gap a charged one may cost less.", "The remaining notes are on the crystal's structure and ground state.", "The gap in r²SCAN is typically 20 to 30% too narrow, by our tests."], "caution": "The crystal's structure or ground state is in some doubt; see the notes after the results.", "structure": {"cell": {"a": 9.836}, "sites": [["Sc", "8a", 0, 0, 0], ["Sc", "24d", 0.2859, 0, 0.25], ["O", "48e", 0.0955, 0.1415, 0.6311]], "relaxed_in": "r²SCAN", "starting_structure": "a measured one from the Crystallography Open Database"}, "values": {"formation_energy_with_its_atom_put_in_its_element_eV": 6.99, "the_same_with_no_atom_moved_eV": 7.06, "element_as": "O₂ molecules", "change_of_net_moment_muB": 0.0}, "ground_state": {"method": "r²SCAN", "program": "our DFT code", "energy_above_hull_meV_per_atom": 0, "magnetic_order": "none"}, "notes_on_the_results": {"notes": ["Relaxing moves the nearest atoms: 4 Sc by 0.03 Å outwards on average.", "The crystal's gap in r²SCAN is 4.44 eV, and the vacancy leaves 2.0 electrons in it, about 3.2 eV above the valence band.", "A learned potential (PET-OMat) gave DFT its first guess, and found no other low minimum by pushing the atoms around this vacancy.", "The remaining notes are on the crystal's structure and ground state.", "Only estimates put some other structures of this formula higher, so one may still be lower. They rest partly on a stored DFT result in ABINIT's r²SCAN, shifted by a fit to the scale of our DFT code's r²SCAN, and partly on a structure that a learned potential relaxed, and DFT didn't."]}, "run_times": {"this_property": ["The learned potential PET-OMat, relaxations of a supercell with a vacancy (79 atoms, 1 defect position): 34 s on 16 vCPUs (AMD EPYC).", "Our DFT code, r²SCAN relaxation in a fixed cell, 2 runs (2×2×2 k-mesh): 88 s (80 atoms, 4 steps) and 96 s (79 atoms, 5 steps) on 16 vCPUs (AMD EPYC).", "Our DFT code, r²SCAN single point, 4 runs (79 atoms): from 36 s (2×2×2 k-mesh) to 4.1 min (2×2×2 k-mesh, spin-polarised) on 16 vCPUs, summing to 8.5 min.", "Our DFT code, r²SCAN single point, 2 runs (40 atoms): 12 s (16 k-points) and 17 s (54 k-points) on 4 vCPUs (AMD EPYC).", "Together these used 3.3 vCPU-hours.", "Its runs, timed or not, include those on the perfect crystal, but not any shared ones behind its element's energy."]}}